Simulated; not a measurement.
{"formula": "Mg2Zn", "space_group": "P6_222", "property": "electric field gradients and quadrupole couplings", "method": {"name": "r²SCAN", "program": "dft", "known_error": "In our tests on 74 crystals, 83 quadrupole couplings of various elements lay typically 10% from the measured ones, and within 25% four times in five, though small ones can be far off."}, "caution": "Some of these results are doubtful; see the notes after them.", "values": {"sites": null}, "structure": {"cell": {"a": 5.381, "c": 13.979}, "sites": [["Mg", "6f", 0.5, 0, 0.11], ["Mg", "6i", 0.167, 0.334, 0], ["Zn", "3b", 0, 0, 0.5], ["Zn", "3d", 0.5, 0, 0.5]], "relaxed_in": "r²SCAN", "starting_structure": "a calculated one from the Open Quantum Materials Database"}, "ground_state": {"method": "r²SCAN", "program": "dft", "energy_above_hull_meV_per_atom": 7, "magnetic_order": "none"}, "notes_on_the_results": {"notes": ["The gradients are for atoms at rest. Vzz is the tensor's principal value of largest size, in 10²¹ V/m², and η its asymmetry. C_Q is the size of eQVzz/h, for ⁶⁷Zn, which has spin 5/2 and Q = +122 mb (Stone, IAEA, INDC(NDS)-0833, 2021). A site's number counts its element's sites in the structure's order. None is given as a value, since a gradient at Zn didn't settle.", "The gradient at Zn1 didn't settle, since its Vzz of about −0.37 changes by 0.38 on a coarser mesh of k-points.", "The gradient at Zn2 didn't settle, since its Vzz of about −0.60 changes by 0.19 on a coarser mesh of k-points.", "Vzz at other sites: Mg1 +0.88, Mg2 +1.00 (with η = 0.92, so of unsure sign).", "At another element's site that isn't called unsure, a coarser mesh of k-points may change the gradient by up to a quarter, or by 0.04 × 10²¹ V/m² where it is small."]}, "run_times": {"this_property": ["r²SCAN single point with electric field gradients (18 atoms, 720 k-points): 11 s on 16 vCPUs (AMD EPYC).", "r²SCAN single point with electric field gradients (18 atoms, 324 k-points): 73 s on 4 vCPUs (Intel Xeon).", "Together these used 7.8 vCPU-minutes."]}}